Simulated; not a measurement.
{"formula": "Sr5Ge2P6", "space_group": "Pbam", "property": "electric field gradients and quadrupole couplings", "method": {"name": "r²SCAN+rVV10", "program": "dft", "known_error": "In our tests on 74 crystals, 83 quadrupole couplings of various elements lay typically 10% from the measured ones, and within 25% four times in five, though small ones can be far off."}, "notes": ["The gradients are for atoms at rest. Vzz is the tensor's principal value of largest size. A coupling is the size of eQVzz/h, for the isotope's tabulated quadrupole moment Q (Stone, IAEA, INDC(NDS)-0833, 2021). A site's number counts its element's sites in the structure's order."], "caution": "The crystal's structure or ground state is in some doubt; see the notes after the results.", "values": {"sites": {"Sr1": {"Vzz_1e21_V_per_m2": -2.36, "asymmetry": 0.68, "isotope": "87Sr", "quadrupole_coupling_size_MHz": 17.4, "highest_NQR_line_MHz": 2.79}, "Sr2": {"Vzz_1e21_V_per_m2": -2.63, "asymmetry": 0.46, "isotope": "87Sr", "quadrupole_coupling_size_MHz": 19.4, "highest_NQR_line_MHz": 3.17}, "Sr3": {"Vzz_1e21_V_per_m2": 1.72, "asymmetry": 0.61, "isotope": "87Sr", "quadrupole_coupling_size_MHz": 12.7, "highest_NQR_line_MHz": 2.05}, "Ge": {"Vzz_1e21_V_per_m2": -4.84, "asymmetry": 0.74, "Vzz_axis": "at 31° to its shortest bond (to P)", "isotope": "73Ge", "quadrupole_coupling_size_MHz": 22.9, "highest_NQR_line_MHz": 3.65}, "P1": {"Vzz_1e21_V_per_m2": -11.5, "asymmetry": 0.7}, "P2": {"Vzz_1e21_V_per_m2": 10.4, "asymmetry": 0.12}, "P3": {"Vzz_1e21_V_per_m2": 10.2, "asymmetry": 0.18}}}, "structure": {"cell": {"a": 12.019, "b": 13.649, "c": 4.008}, "sites": [["Sr", "2a", 0, 0, 0], ["Sr", "4g", 0.1203, 0.2383, 0], ["Sr", "4g", 0.1252, 0.571, 0], ["Ge", "4h", 0.2194, 0.9002, 0.5], ["P", "4g", 0.1417, 0.8148, 0], ["P", "4h", 0.0867, 0.397, 0.5], ["P", "4h", 0.1754, 0.0689, 0.5]], "relaxed_in": "r²SCAN+rVV10", "starting_structure": "a guess, made by putting other elements into another crystal's structure, and relaxing or resizing it with learned potentials"}, "ground_state": {"method": "r²SCAN+rVV10", "program": "dft", "energy_above_hull_meV_per_atom": 48, "magnetic_order": "none"}, "notes_on_the_results": {"notes": ["By Löwdin's projections, Ge's p orbital along the axis of Vzz holds 0.82 electrons, and the two across it 0.79 each on average. These counts move charge from anions to cations, so they compare only between sites with like neighbours, and to about 0.03 electron. In our tests an imbalance of under 0.2 electron followed the gradient poorly.", "The remaining notes are on the crystal's structure and ground state.", "In r²SCAN+rVV10, a gap as narrow as this crystal's is often half the real one, or less."]}, "run_times": {"this_property": ["r²SCAN+rVV10 single point with electric field gradients (26 atoms, 81 k-points): 17 s on 16 vCPUs (AMD EPYC).", "r²SCAN+rVV10 single point (26 atoms, 81 k-points): 30 s on 16 vCPUs (AMD EPYC).", "Together these used 13 vCPU-minutes."]}}